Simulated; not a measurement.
{"formula": "Ba2YNbO6", "space_group": "Fm-3m", "property": "Seebeck coefficient against doping and temperature", "of": {"carriers": "holes"}, "method": {"name": "Boltzmann equation at a constant relaxation time, on r²SCAN's bands with spin–orbit coupling", "program": "The DFT code and BoltzTraP2 26.3.1"}, "notes": ["BoltzTraP2 interpolated the bands from 103 k-points that symmetry leaves distinct, and misses further points near the edges by about 1 meV.", "Each mass is that of one parabolic band with as many holes and the same conductivity or Seebeck coefficient.", "While one sign of carrier conducts, the coefficient depends on how the relaxation time changes with energy, and not on its length. The second set of values has scattering in proportion to the density of states, which in doped crystals missed measurements by more, nearly always falling short, and sometimes had the wrong sign.", "Doping only moves the Fermi level in the static crystal's bands, which is crude at 10²¹ per cm³. Phonon drag and polarons are left out, and whether the crystal can be so doped or so heated isn't calculated.", "The remaining notes are on the crystal's structure and ground state.", "In a wide-gap oxide of Ti, V, Nb, Ta, Mo or W, the gap in r²SCAN is typically 0 to 15% below the measured edge of absorption, by our tests."], "caution": "Some of these results are doubtful; see the notes after them.", "values": {"net_doping_per_cm3": [1e+18, 1e+19, 1e+20, 1e+21], "seebeck_coefficient_microvolt_per_K": {"300 K": [749, 551, 354, 167], "600 K": [820, 622, 423, 227], "900 K": [854, 656, 458, 260]}, "seebeck_coefficient_with_scattering_by_density_of_states_microvolt_per_K": {"300 K": [690, 492, 300, 142], "600 K": [793, 595, 398, 208], "900 K": [830, 632, 434, 237]}, "conductivity_over_relaxation_time_1e18_per_ohm_m_s": {"300 K": [0.013, 0.13, 1.3, 12], "600 K": [0.012, 0.12, 1.2, 12], "900 K": [0.011, 0.11, 1.1, 11]}, "fermi_level_below_the_valence_band_top_eV": {"300 K": [-0.15, -0.09, -0.03, 0.04], "600 K": [-0.37, -0.25, -0.13, 0.0], "900 K": [-0.6, -0.42, -0.24, -0.05]}, "conductivity_mass_in_electron_masses": {"300 K": [2.2, 2.2, 2.2, 2.3], "600 K": [2.3, 2.3, 2.3, 2.4], "900 K": [2.5, 2.5, 2.5, 2.6]}, "seebeck_mass_in_electron_masses": {"300 K": [7.2, 7.3, 7.3, 7.2], "600 K": [6.3, 6.3, 6.2, 6.0], "900 K": [5.5, 5.5, 5.4, 5.3]}, "highest_power_factor_over_relaxation_time_1e10_W_per_m_K2_s": {"300 K": 35, "600 K": 61, "900 K": 74}, "doping_at_that_power_factor_per_cm3": {"300 K": 1e+21, "600 K": 1e+21, "900 K": 1e+21}, "seebeck_coefficient_at_that_power_factor_microvolt_per_K": {"300 K": 167, "600 K": 227, "900 K": 260}, "gap_of_these_bands_eV": 3.51}, "structure": {"cell": {"a": 8.46}, "sites": [["Ba", "8c", 0.25, 0.25, 0.25], ["Y", "4a", 0, 0, 0], ["Nb", "4b", 0.5, 0.5, 0.5], ["O", "24e", 0.2641, 0, 0]], "relaxed_in": "r²SCAN", "starting_structure": "a measured one from the Crystallography Open Database"}, "ground_state": {"method": "r²SCAN", "program": "dft", "energy_above_hull_meV_per_atom": 0, "magnetic_order": "none"}, "notes_on_the_results": {"notes": ["The bands have a gap of 3.51 eV, against a gap of 3.53 eV without spin–orbit coupling.", "Within 0.3 eV of their top, the valence bands have maxima at Γ (one valley, shared by 2 bands), at Γ (one valley, 0.02 eV lower) and at Γ (one valley, shared by 2 bands, 0.23 eV lower).", "The highest power factor is sought among the dopings of 10¹⁷ to 10²¹ per cm³ that give the coefficient the carriers' own sign, and leave the Fermi level within 0.5 eV of the gap. At 300, 600 and 900 K it is still rising at one of those limits."], "on_the_method": {"known_error": "In our only tests with gaps over 1 eV in r²SCAN, on three oxides and TiCoSb, whose gaps reach 2.2 eV, it fell short of all 14 measured coefficients, typically by a third."}}, "run_times": {"this_property": ["r²SCAN+SOC single point with band energies, 3 runs (10 atoms, 4×4×4 k-mesh): from 8 s (bands at 20 k-points) to 13 s (bands at 59 k-points) on 16 vCPUs (AMD EPYC), summing to 32 s.", "BoltzTraP2, band interpolation and Boltzmann transport (10 atoms, 12 bands, 103 irreducible k-points): 7 s on 4 vCPUs (Intel Xeon).", "BoltzTraP2, band interpolation and search for valleys (10 atoms, 12 bands, 103 irreducible k-points): 3 s on 4 vCPUs (Intel Xeon).", "Together these used 9.2 vCPU-minutes."]}}